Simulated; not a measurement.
{"material": "amorphous Si₇₀B₂₄Al₆ oxynitride with 17% N", "nominal_atomic_percent": {"Al": 2.22, "B": 8.87, "N": 10.72, "O": 52.32, "Si": 25.88}, "how_its_cells_were_made": "The learned potential PET-MAD-S 1.6 cooled 6 melts of about 101 atoms (starting temperature 4200 to 4500 K) at 120 K/ps, with its pressure corrected to DFT's, to 45% of their starting temperature, and then to 300 K in a few ps. VASP, in r²SCAN+rVV10 without spin, then relaxed each glass's atoms and volume at 0 K. Springs kept the hot anions from pairing. So fast a quench leaves more disorder than a real glass has, and the composition may really crystallise or unmix.", "caution": "Some of these results are doubtful; see the notes after them.", "cell": "Number 5 of 6. One cell's values scatter about the glass's.", "atoms_in_the_cell": {"Al": 2, "B": 9, "N": 11, "O": 52, "Si": 26}, "structure": {"method": "A learned potential's quench, last relaxed in r²SCAN+rVV10 by our DFT code.", "cubic_cell_side_angstrom": 10.969, "positions_angstrom": {"Al": [[3.47, 2.0, 8.87], [8.12, 4.16, 10.56]], "B": [[9.34, 10.5, 10.38], [9.69, 5.78, 10.56], [3.99, 4.94, 4.32], [4.77, 0.27, 6.98], [0.89, 3.08, 2.47], [0.14, 10.77, 6.69], [2.53, 0.28, 10.7], [8.21, 3.54, 3.82], [3.19, 7.09, 4.61]], "N": [[6.56, 0.34, 2.77], [4.42, 6.35, 4.28], [3.13, 8.29, 5.4], [1.48, 10.12, 6.71], [3.29, 8.47, 8.2], [6.19, 3.86, 6.71], [1.05, 4.27, 3.26], [7.65, 7.71, 8.55], [3.85, 3.99, 3.23], [7.99, 4.71, 4.59], [4.76, 1.43, 7.56]], "O": [[1.67, 2.5, 5.34], [9.06, 0.43, 9.38], [0.53, 8.77, 4.44], [3.83, 0.87, 2.61], [7.82, 2.31, 4.29], [8.77, 4.58, 7.21], [8.8, 5.5, 0.52], [4.5, 6.08, 9.33], [0.22, 6.93, 2.42], [3.74, 8.09, 10.87], [10.94, 1.14, 6.74], [4.96, 8.27, 2.28], [2.12, 10.55, 9.53], [3.16, 4.49, 5.33], [3.31, 1.37, 10.45], [4.93, 10.31, 0.76], [7.0, 2.06, 8.8], [1.87, 2.17, 2.88], [6.35, 8.27, 10.9], [9.4, 7.22, 4.28], [10.89, 6.21, 7.88], [2.02, 6.61, 4.12], [9.78, 9.19, 2.47], [8.84, 3.62, 2.63], [0.01, 2.75, 1.47], [10.01, 9.96, 6.58], [9.67, 4.67, 9.54], [2.43, 10.52, 4.03], [10.51, 6.82, 10.41], [4.09, 4.18, 0.28], [6.71, 10.29, 9.17], [2.56, 5.79, 1.64], [8.58, 10.82, 4.57], [0.16, 3.69, 7.28], [0.57, 8.64, 8.78], [8.69, 9.33, 10.53], [5.45, 7.64, 6.82], [7.79, 0.41, 7.02], [10.27, 10.86, 0.36], [7.6, 8.94, 6.04], [2.15, 10.88, 0.99], [4.63, 3.42, 8.91], [0.51, 0.18, 2.75], [7.5, 6.44, 6.05], [8.56, 2.62, 0.24], [6.54, 4.57, 10.1], [6.96, 7.06, 3.44], [9.12, 1.0, 2.34], [4.71, 10.09, 6.45], [2.05, 2.19, 8.0], [5.28, 5.75, 1.83], [1.98, 6.57, 9.56]], "Si": [[10.5, 8.05, 3.4], [5.01, 8.69, 0.69], [3.91, 4.85, 1.75], [8.5, 10.27, 6.08], [7.07, 7.76, 7.05], [7.85, 0.86, 3.56], [4.97, 4.66, 9.97], [0.5, 7.08, 9.13], [1.88, 9.51, 8.31], [3.43, 7.29, 9.49], [7.49, 4.68, 6.25], [7.35, 8.82, 9.72], [9.38, 2.53, 1.58], [2.38, 3.47, 4.2], [5.42, 6.88, 2.99], [1.41, 5.88, 2.81], [10.16, 4.77, 7.93], [2.17, 0.45, 2.61], [5.14, 0.22, 2.09], [5.84, 2.77, 7.85], [1.03, 2.4, 6.82], [4.15, 8.53, 6.73], [8.04, 6.4, 4.42], [7.62, 0.56, 8.63], [10.24, 10.65, 1.95], [1.86, 9.45, 5.11]]}}, "density": {"method": "The volume that VASP's r²SCAN+rVV10 gave after the learned potential's quench.", "known_error": "It was 4% from the measured density (root mean square) in 45 oxide glasses and dense films.", "g_per_cm3": 2.35}, "thermal_conductivity": {"method": "Calculated by the harmonic theory of Allen and Feldman, in r²SCAN+rVV10 without spin, by our plane-wave PAW DFT code. That relaxed the cell's atoms again at its volume, to 0.003 eV/Å, and found its force constants by perturbation theory, at 500 eV and Γ. They were interpolated to 4×4×4 wavevectors, with the long-ranged forces of the Born charges. A mode's diffusivity sums its couplings to the others by the heat flux, and we gave that sum's delta function a Gaussian's standard deviation of 1.7 meV, which is four spacings of the lower half of the modes. The modes have Bose–Einstein statistics, and the structure is frozen at every temperature. Anharmonicity, the long free paths of sound waves, any electrons' heat and a film's interfaces are left out.", "known_error": "It usually reads low, and it failed its check on films. For about 55 bulk oxide glasses at room temperature, it gave a median 0.8 of the measured value, and 0.65 to 1.1 for eight in ten. About a quarter of those were measured as diffusivities, which we multiplied by our own heat capacities. For 19 oxide and nitride films the median was 0.8 too, but that range was 0.5 to 1.6, and it predicted the changes between one laboratory's films no better than assuming none. In–Zn and In–Ga–Zn oxides read 0.45 to 0.75, and no oxide of Hf or Zr could be checked. Other temperatures are nearly unchecked, and the cold values can be much lower still, as Si₃N₄'s was at 100 K.", "at_300_k_w_per_m_k": 0.889, "along_x_y_and_z_at_300_k_w_per_m_k": [0.932, 0.882, 0.851], "by_temperature_w_per_m_k": {"100 K": 0.406, "150 K": 0.586, "200 K": 0.717, "250 K": 0.814, "300 K": 0.889, "400 K": 0.991, "500 K": 1.06, "600 K": 1.1}}, "dielectric_response": {"method": "Perturbation theory in r²SCAN+rVV10 by our DFT code, on a shifted 2×2×2 mesh, with the ions' part from the harmonic modes at Γ. One soft mode can dominate that part in a cell.", "known_error": "These weren't themselves checked against measurements. In 356 oxide cells both constants were a median 2% above those of a method in VASP, whose static constant erred by about 25% against measured oxides. That one was 1.6 to 1.8 times too high for five of nine films with much La or Zr, and only 0.4 to 0.6 of the four highest measured constants, those of Nb₂O₅, SrTa₂O₆, LaLuO₃ and a bismuth borate.", "electronic_dielectric_constant": 2.48, "static_dielectric_constant": 4.62, "mean_born_charges_e": {"Al": 2.71, "B": 2.04, "N": -1.92, "O": -1.68, "Si": 3.26}}, "notes_on_the_results": {"caution": ["In this cell, as last relaxed in r²SCAN+rVV10 by our DFT code, boron has only two neighbours within 2 Å at 1 of 9 sites. The learned potential's fast quench often leaves such atoms, which a real glass needn't have. In r²SCAN+rVV10, cells with them typically have a harmonic mode at 1,800 to 2,100 cm⁻¹, which cells without them lack."]}, "run_times": ["r²SCAN+rVV10 relaxation, perturbation theory with a field and Allen–Feldman sums in our DFT code (100 atoms): 363 s on 16 vCPUs (AMD EPYC)."]}